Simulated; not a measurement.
{"formula": "Ba3AlSn2O9", "space_group": "P-3m1", "property": "magnetic ordering temperature, exchange couplings and magnons", "method": {"name": "r²SCAN linear response, with a classical Monte Carlo", "program": "The DFT code and UppASD 6.0.2"}, "notes": ["These values belong to the calculated collinear order, which may well not be the real one, and another order would have others.", "The spins are turned slightly, with all the electrons free to relax, and the energy is mapped on E = −Σ J e·e over pairs of unit vectors, so a positive J favours parallel spins.", "The Curie–Weiss temperature is much rougher than an ordering temperature, and can have the wrong sign where couplings compete.", "A coupling's neighbours are the number of such pairs that an atom of its first site has, on average.", "An element's sites are numbered as they come in the structure.", "The values leave out spin–orbit coupling.", "The remaining notes are on the crystal's structure and ground state.", "r²SCAN can give a metal moments that are too large, or that the real one lacks, and can choose the wrong order."], "caution": "Some of these results are doubtful; see the notes after them.", "structure": {"cell": {"a": 5.741, "c": 7.044}, "sites": [["Ba", "1a", 0, 0, 0], ["Ba", "2d", "1/3", "2/3", 0.3355], ["Al", "1b", 0, 0, 0.5], ["Sn", "2d", "1/3", "2/3", 0.8252], ["O", "3e", 0.5, 0, 0], ["O", "6i", 0.1608, 0.8392, 0.6593]], "relaxed_in": "r²SCAN", "starting_structure": "a calculated one from the Alexandria database"}, "values": {"curie_temperature_K": 79, "mean_field_temperature_K": 111, "curie_weiss_temperature_K": 111, "model_keeps_the_order": true, "magnon_bandwidth_meV": 512, "mean_spins_with_what_they_induce_μB": {"O2": 0.16}, "chief_couplings": [{"pair": "O2–O2", "distance_Å": 2.76, "neighbours": 4, "J_meV": 3.32}, {"pair": "O2–O2", "distance_Å": 2.97, "neighbours": 2, "J_meV": 3.22}, {"pair": "O2–O2", "distance_Å": 3.91, "neighbours": 1, "J_meV": 3.37}, {"pair": "O2–O2", "distance_Å": 4.05, "neighbours": 2, "J_meV": 1.74}, {"pair": "O2–O2", "distance_Å": 4.97, "neighbours": 8, "J_meV": -0.82}, {"pair": "O2–O2", "distance_Å": 5.74, "neighbours": 4, "J_meV": 1.51}, {"pair": "O2–O2", "distance_Å": 5.74, "neighbours": 2, "J_meV": 0.37}, {"pair": "O2–O2", "distance_Å": 5.87, "neighbours": 2, "J_meV": 0.76}]}, "ground_state": {"method": "r²SCAN", "program": "dft", "energy_above_hull_meV_per_atom": 85, "magnetic_order": "ferromagnetic", "kind_of_order_is_decided_in_this_method": false}, "notes_on_the_results": {"notes": ["No d or f shell in it has a moment of over 0.25 μB, so the model takes the atoms with the largest moments for its spins. Such moments needn't act as rigid spins, so its temperatures may be far off.", "An oxide or a halide without a gap is often a false metal, whose couplings can be far from the real crystal's.", "In this calculation it is a metal.", "All of one atom's couplings add up to: O2 +28.8 meV. The model fades them out between 12 and 24 Å, and each sum is of the faded ones, though the chief couplings are given whole.", "In the model this order is stable against every small turn, so no spiral, canting or other order lies lower.", "Moments this small change their size as they turn, which the model leaves out, so the temperatures may be wrong by a factor of two or more. Couplings that oppose this order cancel 33% of those that favour it. The Monte Carlo's figure is sensitive to errors in that share.", "The magnons are from linear spin-wave theory without anisotropy, and the stiffness D of ħω = Dq² is 513 meV Å², the geometric mean of three principal values that run from 350 to 620. That is an exchange stiffness A of 1.0 pJ/m. But the long waves depend too much on distant couplings for that to be given as a value. The higher magnons would be broadened by the electrons' spin flips. The model holds these small moments at a fixed size, so its magnons may be far off.", "The response is on a k-mesh of 525 points, with a smearing of 0.1 eV.", "A metal's distant couplings converge slowly. In our test on 142 metals of up to 16 atoms, by the force theorem, a k-mesh 1.5 times as fine, with the couplings faded out by 36 Å, changed the mean-field temperature by a median 1%. It changed those stiffnesses and magnon speeds that we would give as values by a median 3%, and one in ten by over 14%, and it reversed the order's stability against small turns in 9 of the metals.", "The remaining notes are on the crystal's structure and ground state.", "The magnetic order is undecided, since a rougher run with opposed spins, which are slight within the atomic spheres, ended near or below parallel spins and wasn't followed up.", "The ground state's Fermi level lies about 0.3 eV below a gap of about 2.4 eV, with 1 hole between them for every 15 atoms. The crystal's carriers and moments are those of holes in its anions' p bands. A functional without exact exchange spreads such holes too far, and so can a hybrid on the same symmetric structure. A real crystal would probably trap them, on single anions or in bonds between two, and not be a magnetic metal."]}, "run_times": {"this_property": ["r²SCAN single point (15 atoms, 100 k-points, spin-polarised, light settings): 16 s on 4 vCPUs (Intel Xeon).", "r²SCAN single point with exchange couplings (15 atoms, 525 k-points, spin-polarised): 4.3 min on 8 vCPUs (Intel Xeon).", "UppASD, classical Heisenberg Monte Carlo temperature scan with the model's ground state and spin waves (6 spins and 5,196 couplings per cell, supercells of some thousands of spins): 5.4 min on 4 vCPUs (Intel Xeon).", "Together these used 57 vCPU-minutes."]}}